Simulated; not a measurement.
{"formula": "NdOF", "space_group": "Pnma", "property": "lattice thermal conductivity", "of": {"temperature_K": 300}, "method": {"name": "the phonons' Boltzmann equation with three-phonon, four-phonon and isotope scattering, and wave-like tunnelling between branches, on forces from r²SCAN", "program": "Our DFT code, phono3py 4.13 and FourPhonon 1.3, with our own scripts for the force constants", "known_error": "In our test of r²SCAN near 300 K on 44 crystals that are bonded in three dimensions, it lay typically 13% above single crystals' measured values and 50% above polycrystals', and one in ten was off by a factor of 2."}, "notes": ["The crystal is taken as perfectly ordered, and any mixing of its elements on one kind of site, as in a solid solution, would usually lower the conductivity, and greatly if their masses differ widely.", "The conductivity is a mean over directions, for the perfect lattice as it is at 0 K, whether or not that survives to this temperature.", "The force constants were fitted to the forces in 118 randomly displaced supercells, with Born charges found by perturbation theory in our DFT code with r²SCAN.", "The strongest bonds set the cubic forces' share, which says little of a loosely held atom.", "The carriers' medians are weighted by the heat that each mode carries, and that of the free path needn't be the product of the other two. These medians follow whichever modes still carry the heat, so more scattering can raise them.", "Branches are counted from the lowest at each wavevector.", "The phonons' mesh has 637 wavevectors, and a listed mode's share of the heat is that of all its equivalent wavevectors together. The modes nearest Γ also stand for the longer waves that the mesh misses, so their shares, and those of the lowest frequencies, depend on the mesh. The four-phonon rates are sampled at random, so the lifetime and share of a mode that is scattered mostly that way can be far off.", "Tunnelling between branches is in the conductivity, and is left out of the shares of the heat and of the medians.", "The 4f levels of Nd, which scatter phonons and hold heat in a real crystal, are left out.", "Wavevectors q are in the reciprocal axes of the conventional cell.", "Our tests of these vibrations against measurement had no crystal with a partly filled 4f shell in the core.", "The remaining notes are on the crystal's structure and ground state.", "Nd is calculated as trivalent, with its 4f electrons held in the core, so their moment and levels are left out. Its PAW file is pslibrary's, regenerated with an added f projector that was set by agreement with VASP.", "The gap in r²SCAN is usually too narrow, but the 4f levels that are left out, above all Pr's and Tb's, can really lie inside a wide gap, and make the real one narrower still."], "values": {"conductivity_W_per_m_K": 2.3, "conductivity_by_axis_W_per_m_K": {"a": 1.9, "b": 2.5, "c": 2.5}, "isotopically_pure_conductivity_W_per_m_K": 2.3, "conductivity_in_100_nm_grains_W_per_m_K": 2.0, "conductivity_by_axis_within_one_100_nm_grain_W_per_m_K": {"a": 1.7, "b": 2.2, "c": 1.9}, "frequency_below_which_heat_is_carried_in_100_nm_grains_cm-1": {"50%": 79, "90%": 293}, "percent_of_heat_by_the_lowest_three_branches_in_100_nm_grains": 51, "lattice_thermal_diffusivity_mm2_per_s": 0.9, "isochoric_heat_capacity_MJ_per_m3_K": 2.54, "heat_carriers": {"median_free_path_nm": 6.5, "median_speed_km_per_s": 2.3, "median_lifetime_ps": 2.6, "percent_of_heat_capacity_that_carries_half_the_heat": 1.6}, "frequency_below_which_heat_is_carried_cm-1": {"50%": 65, "90%": 270}, "percent_of_heat_by_frequency_cm-1": {"0 to 50": 37, "50 to 100": 29, "100 to 150": 12, "150 to 200": 7, "200 to 250": 4, "250 to 300": 2, "300 to 350": 2, "350 to 400": 1, "400 to 450": 4, "over 450": 2}, "percent_of_heat_by_branch": {"1": 14, "2": 23, "3": 21, "4": 7, "5": 3, "6": 2, "7 to 36": 29}, "modes_that_carry_the_most_heat": [{"branch": 3, "at": "q = (0, 0, 1/7)", "equivalent_wavevectors": 2, "frequency_cm-1": 39, "speed_km_per_s": 5.6, "lifetime_ps": 27, "percent_of_heat": 6.1}, {"branch": 2, "at": "q = (1/7, 1/13, 0)", "equivalent_wavevectors": 4, "frequency_cm-1": 27, "speed_km_per_s": 2.6, "lifetime_ps": 34, "percent_of_heat": 2.9}, {"branch": 3, "at": "q = (0, 1/13, 0)", "equivalent_wavevectors": 2, "frequency_cm-1": 35, "speed_km_per_s": 5.1, "lifetime_ps": 16, "percent_of_heat": 2.8}, {"branch": 3, "at": "q = (1/7, 0, 1/7)", "equivalent_wavevectors": 4, "frequency_cm-1": 54, "speed_km_per_s": 5.2, "lifetime_ps": 7.6, "percent_of_heat": 2.7}, {"branch": 3, "at": "q = (0, 1/13, 1/7)", "equivalent_wavevectors": 4, "frequency_cm-1": 50, "speed_km_per_s": 4.9, "lifetime_ps": 7.2, "percent_of_heat": 2.2}, {"branch": 2, "at": "q = (0, 1/13, 1/7)", "equivalent_wavevectors": 4, "frequency_cm-1": 25, "speed_km_per_s": 2.6, "lifetime_ps": 24, "percent_of_heat": 2.1}, {"branch": 2, "at": "q = (1/7, 1/13, 1/7)", "equivalent_wavevectors": 8, "frequency_cm-1": 33, "speed_km_per_s": 2.6, "lifetime_ps": 10, "percent_of_heat": 1.7}, {"branch": 2, "at": "q = (0, 0, 1/7)", "equivalent_wavevectors": 2, "frequency_cm-1": 19, "speed_km_per_s": 2.8, "lifetime_ps": 31, "percent_of_heat": 1.7}], "heat_capacity_weighted_anharmonic_linewidth_percent_of_frequency": 3.9, "cubic_forces_at_classical_thermal_displacements_percent_of_harmonic": 14, "four_phonon_percent_of_heat_carrying_phonons_scattering": 21, "tunnelling_percent_of_conductivity": 16}, "structure": {"cell": {"a": 6.26, "b": 3.821, "c": 6.973}, "sites": [["Nd", "4c", 0.2237, 0.25, 0.1005], ["O", "4c", 0.3498, 0.25, 0.4196], ["F", "4c", 0.4783, 0.25, 0.8363]], "relaxed_in": "r²SCAN", "starting_structure": "a calculated one from the Open Quantum Materials Database"}, "ground_state": {"method": "r²SCAN", "program": "our DFT code", "energy_above_hull_meV_per_atom": 31, "magnetic_order_without_4f_moments": "none"}, "notes_on_the_results": {"notes": ["The conductivity would be 25% higher without four-phonon scattering, and unchanged in the relaxation-time approximation.", "Our own correction for the longest sound waves, which phono3py's mesh samples poorly, gives 11% of the conductivity.", "The grains' walls are taken to scatter every phonon. The conductivity in grains includes 0.36 W/(m K) of tunnelling, which was calculated again with the walls' scattering added to the modes' widths. The values by axis within one grain include tunnelling.", "Tunnelling isn't calculated again for the mean values without four-phonon scattering and with one isotope of each element, but is held at 0.36 W/(m K).", "By the fitted force constants, the lowest optical mode at Γ is 80 cm⁻¹, moving the atoms mostly along b, with 93% of its kinetic energy on Nd; and the lowest mode of the waves that double the cell, at q = (0, 0, 1/2), is 52 cm⁻¹, moving the atoms mostly along b, with 84% of its kinetic energy on Nd. A mode can be low because its atoms are heavy, so these shares needn't show which atom is held most loosely.", "A separate calculation of its harmonic spectrum, by frozen waves, found no imaginary mode at its own wavevectors.", "The remaining notes are on the crystal's structure and ground state.", "The crystal lies 31 meV per atom above another structure of this formula, a measured one (COD 1531113) in space group R-3m."]}, "run_times": {"this_property": ["Drawing of randomly displaced supercells: 2 s on 4 vCPUs (AMD EPYC).", "Our DFT code, r²SCAN single point, 88 runs: from 13 s (48 atoms, 4 k-points) to 30 s (48 atoms, 2×2×2 k-mesh) on 4 vCPUs (AMD EPYC), summing to 31 min.", "Our DFT code, r²SCAN single point, 34 runs: from 7 s (36 atoms, 18 k-points) to 20 s (60 atoms, 8 k-points) on 16 vCPUs (AMD EPYC), summing to 7.4 min.", "Our DFT code, r²SCAN DFPT permittivity and Born charges with their ground state (12 atoms, 54 k-points): 41 s on 16 vCPUs (AMD EPYC).", "phono3py and FourPhonon, phonon Boltzmann transport with three-phonon scattering and randomly sampled four-phonon processes, after a fit of force constants to given forces (12 atoms, 637 three-phonon q-points): 2.7 min on 16 vCPUs (Intel Xeon).", "Together these used 5.0 vCPU-hours."]}}